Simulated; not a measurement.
{"formula": "SrCu3Fe4O12", "space_group": "Im-3", "property": "electric field gradients and quadrupole couplings", "method": {"name": "r²SCAN+U (U = 2.5 eV on Fe)", "program": "dft", "known_error": "In our tests on 74 crystals, none a known magnet or with a U, 83 quadrupole couplings lay typically 10% from the measured ones, but small ones can be far off, and in four salts with nearly degenerate d orbitals Fe's Mössbauer splittings were mostly 1.6 to 3 times too large."}, "notes": ["The gradients are for atoms at rest. Vzz is the tensor's principal value of largest size. A coupling is the size of eQVzz/h, for the isotope's tabulated quadrupole moment Q (Stone, IAEA, INDC(NDS)-0833, 2021).", "The remaining notes are on the crystal's structure and ground state.", "r²SCAN binds monovalent Cu in oxides too weakly against divalent Cu and the metal, by about 0.1 eV for each Cu atom in our test against measurement. So it makes Cu₂O unstable against CuO and Cu, though the real one is stable.", "r²SCAN+U can choose the wrong magnetic order, or give one to a crystal that really has none."], "caution": "Some of these results are doubtful; see the notes after them.", "structure": {"cell": {"a": 7.387}, "sites": [["Sr", "2a", 0, 0, 0], ["Cu", "6b", 0, 0.5, 0.5], ["Fe", "8c", 0.25, 0.25, 0.25], ["O", "24g", 0, 0.1705, 0.3161]], "relaxed_in": "r²SCAN+U (U = 2.5 eV on Fe)", "starting_structure": "a calculated one from the Materials Project"}, "values": {"sites": {"Sr": {"Vzz_1e21_V_per_m2": 0.79, "asymmetry": 0.05, "isotope": "87Sr", "quadrupole_coupling_size_MHz": 5.82, "highest_NQR_line_MHz": 0.969}, "Cu": {"Vzz_1e21_V_per_m2": -14.0, "asymmetry": 0.16, "Vzz_axis": "along ⟨100⟩", "isotope": "63Cu", "quadrupole_coupling_size_MHz": 74.3, "highest_NQR_line_MHz": 37.3}, "Fe": {"Vzz_1e21_V_per_m2": -1.91, "asymmetry": 0.41}, "O": {"Vzz_1e21_V_per_m2": -10.8, "asymmetry": 0.4, "isotope": "17O", "quadrupole_coupling_size_MHz": 6.69, "highest_NQR_line_MHz": 1.95}}}, "ground_state": {"method": "r²SCAN+U", "program": "dft", "energy_above_hull_meV_per_atom": 38, "magnetic_order": "antiferromagnetic"}, "notes_on_the_results": {"notes": ["By Löwdin's projections, Cu's d orbitals hold 9.15 electrons, and dxy + dx²−y² − (dxz + dyz)/2 − dz² is −0.70, with z along the axis of Vzz. These counts move charge from anions to cations, so they compare only between sites with like neighbours, and to about 0.03 electron. A positive imbalance makes Vzz more positive, but uneven p orbitals, which aren't counted, often outweigh it.", "At Sr, Fe and O, a coarser mesh of k-points may change the gradient by up to a quarter, or by 0.04 × 10²¹ V/m² where it is small.", "The gradients are those of the magnetic state, whose order, uneven filling of the orbitals or slight distortion can give a site a gradient or an asymmetry that the structure's symmetry forbids. Where it makes a site's atoms differ, the largest is given. Vzz runs from −10.8 to −9.5 at O. An NQR line leaves out the hyperfine field of that order, which would split it.", "The remaining notes are on the crystal's structure and ground state.", "In its magnetic order, a distortion strains the crystal by up to 0.5%, which is averaged out in the structure that is given.", "The electrons with a U may settle in several states, and this is the lowest that a search found in this cell.", "The crystal comes out as a metal with its U, which suits insulators: a U favours moments, and an order of charges or orbitals that would open a gap can be missed."]}, "run_times": {"this_property": ["r²SCAN+U single point with electric field gradients, 2 runs (40 atoms, spin-polarised): 43 s (128 k-points) and 68 s (250 k-points) on 16 vCPUs (AMD EPYC).", "r²SCAN+U single point (40 atoms, 256 k-points, spin-polarised): 99 s on 16 vCPUs (AMD EPYC).", "Together these used 56 vCPU-minutes."]}}